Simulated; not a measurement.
{"formula": "Bi12SiO20", "space_group": "I23", "property": "point defect", "of": {"defect": "As on Si's site"}, "method": {"name": "r²SCAN supercell at one k-point, searched from several starting structures in PBEsol, relaxed in VASP, given its energies by single points in our DFT code, corrected for its size, and set against HSE06's band edges", "program": "VASP 6.6.1 for the supercells' structures, with our DFT code for their energies, our DFT code for the band edges and the permittivity, and pydefect 0.10.1 for the correction", "known_error": "Twenty donors' levels were 0.15 eV from measured ones on average, but the seven deeper than 0.1 eV were 0.4 off and the worst 1.4; formation energies were 0.5 eV off for Schottky and Frenkel pairs, nearly all in halides, and a like calculation of neutral oxygen vacancies was 0.8 eV off. All those tests but the oxygen vacancies' had VASP's energies for the supercells, and not our DFT code's. The cells weren't relaxed again in our DFT code, which would usually change the energies only slightly."}, "notes": ["Charges from +1 to −1 were calculated, in a supercell of 66 atoms whose images lie 10.1 Å apart. There, at one mean-value k-point, away from Γ, VASP relaxed nine defect structures with PBEsol, and then, with r²SCAN, the best at each charge that the defect held. A relaxation stops, often at its first step in the second functional, once it is predicted to gain under 4 meV more in the first or 8 meV in the second, and that gain is counted. One that runs out of steps may have up to 50 meV left. The size correction (after Kumagai and Oba) uses a static permittivity of 42.", "Only the nearest neighbours are listed, so longer bonds may be left out. In such a compound of Bi, HSE06's gap may be too wide as well as too narrow, and the levels' depths err with it. The edges' error also passes into the formation energies of charged states, and of those with a shallow or localised carrier.", "The remaining notes are on the crystal's structure and ground state.", "With spin–orbit coupling a gap in r²SCAN is usually too narrow, so it needn't be nearer the real one than the gap without."], "caution": "The crystal's structure or ground state is in some doubt; see the notes after the results.", "values": {"host_band_gap_eV": 3.61, "stable_charges": [1, -1], "transition_levels": [{"charges": "+1/-1", "above_valence_band_eV": 3.04, "below_conduction_band_eV": 0.56}], "formation_energy_with_fermi_level_at_valence_band_top_eV": {"+1": -2.63, "-1": 3.46}, "formation_energy_with_fermi_level_in_mid_gap_eV": -0.83, "growth_for_these_energies": {"favours_the_defect": "most", "chemical_potentials_from_elements_at_0_K_eV": {"As": -0.26, "Si": -5.14}, "in_equilibrium_with": ["elemental Bi", "solid Bi₄Si₃O₁₂ from the Materials Project", "solid Bi₁₅O₂₁(AsO₄) from the Materials Project"]}}, "structure": {"cell": {"a": 10.147}, "sites": [["Bi", "24f", 0.0162, 0.1759, 0.3178], ["Si", "2a", 0, 0, 0], ["O", "8c", 0.1972, 0.1972, 0.1972], ["O", "8c", 0.4061, 0.4061, 0.4061], ["O", "24f", 0.0136, 0.3667, 0.7503]], "relaxed_in": "r²SCAN", "starting_structure": "a measured one from the Crystallography Open Database"}, "ground_state": {"method": "r²SCAN", "program": "our DFT code", "energy_above_hull_meV_per_atom": 0, "magnetic_order": "none"}, "notes_on_the_results": {"notes": ["Aligned by the mean electrostatic potential, HSE06's valence-band top lies 0.53 eV below r²SCAN's, and its conduction-band bottom 0.20 eV above r²SCAN's, whose gap is 2.88 eV with the supercell's settings. These values leave out spin–orbit coupling, which narrows the ground state's gap by 0.35 eV. Unless it is said below, a deep level stays put while those edges move, so its depth changes by that edge's shift.", "The formation energies and levels are from single points in our DFT code with r²SCAN, at the same k-point, on the structures that VASP relaxed: the perfect cell's and the defect's at charges of +1 and −1. The elements' energies are our DFT code's too, as the chemical potentials are. The structures, the spins and the orbitals that decide which states count are VASP's. So are r²SCAN's own gap and band edges above.", "The level (+1/−1) takes more than one electron at once (negative U), and there the charge 0 lies 0.56 eV higher by a hydrogen-like estimate.", "At a charge of +1, it has 4 O at 1.71 Å, where Si had 4 O at 1.65 Å. At a charge of −1, it has 3 O at 1.80 Å, where Si had 4 O at 1.65 Å (of which 1 O is now 2.96 Å away), and one O atom has moved 1.2 Å away from the defect's site.", "O₂ is taken as no richer than at 1000 K and 1 bar, and all else is at 0 K. With the Fermi level less than 2.63 eV above the valence-band top, or less than 0.15 eV below the conduction-band bottom, its energy is below zero, so it would form until it had pushed the Fermi level back.", "The remaining notes are on the crystal's structure and ground state.", "The ground state's band edges weren't searched for again with spin–orbit coupling, so its gap with that may be too wide.", "Without spin–orbit coupling, a wide gap in r²SCAN of an oxide of Bi is typically within about 10% of the measured edge of absorption."]}, "run_times": {"this_property": ["Our DFT code, r²SCAN single point (33 atoms, 5×5×5 k-mesh): 23 s on 16 vCPUs (AMD EPYC).", "Our DFT code, r²SCAN single point, 3 runs (66 atoms, 1 k-point): from 23 s to 31 s (charged cell) on 4 vCPUs (Intel Xeon), summing to 80 s.", "Our DFT code, HSE06 single point with band energies (33 atoms, 3×3×3 k-mesh, bands at 2 k-points): 2.2 min on 16 vCPUs (AMD EPYC).", "Our DFT code, r²SCAN single point with band energies (33 atoms, 32 k-points, bands at 4 k-points): 27 s on 4 vCPUs (AMD EPYC).", "Our DFT code, r²SCAN DFPT Γ-point phonons, permittivity and Born charges with their ground state (33 atoms, 3×3×3 k-mesh, further k-points of its own for the field's response): 2.7 min on 16 vCPUs (AMD EPYC).", "pydefect, finite-size charge corrections, 11 runs: 2 to 3 s each on 4 vCPUs, summing to 24 s.", "Its runs, timed or not, include those on the perfect crystal, and any on an element, but not those behind its hull of competing phases."]}}